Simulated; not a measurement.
{"formula": "Cu2CdGeTe2S2", "space_group": "C2", "property": "point defect", "of": {"defect": "S on Te's site"}, "method": {"name": "HSE06 supercell at one k-point, with the atoms held where r²SCAN left them after a search in PBEsol, and corrected for its size", "program": "VASP 6.6.1, with our DFT code for the band gap and the permittivities, and pydefect 0.10.1 for the correction"}, "notes": ["Charges from +2 to −4 were calculated, in a supercell of 48 atoms whose images lie 10.8 Å apart. There, at one mean-value k-point, away from Γ, VASP relaxed 24 defect structures with PBEsol, and then, with r²SCAN, the best at each charge that the defect held. A relaxation stops, often at its first step in the second functional, once it is predicted to gain under 4 meV more in the first or 8 meV in the second, and that gain is counted. One that runs out of steps may have up to 50 meV left. The size correction (after Kumagai and Oba) uses a static permittivity of 12.1 to 13.6 by axis, from our DFT code's perturbation theory with r²SCAN. That functional gives this crystal a direct gap of only 0.41 eV, so the permittivity is a rough one, from a coarse k-mesh that avoids the points of high symmetry.", "An electron that might trap itself beside it wasn't sought. Only the nearest neighbours are listed, so longer bonds may be left out.", "The remaining notes are on the crystal's structure and ground state.", "r²SCAN puts Cu's and Ag's filled d levels too high, so such a compound's gap is typically 0.6 to 1.1 eV too narrow, and can close."], "values": {"host_band_gap_eV": 1.04, "stable_charges": [0], "transition_levels": []}, "structure": {"cell": {"a": 12.505, "b": 5.831, "c": 5.839, "beta": 116.08}, "sites": [["Cu", "4c", 0.2502, 0, 0.3031], ["Cd", "2a", 0, 0.479, 0], ["Ge", "2b", 0, 0.0397, 0.5], ["Te", "4c", 0.142, 0.7794, 0.8721], ["S", "4c", 0.1306, 0.2427, 0.3984]], "relaxed_in": "r²SCAN", "starting_structure": "a calculated one from the Open Quantum Materials Database"}, "ground_state": {"method": "r²SCAN", "program": "our DFT code", "energy_above_hull_meV_per_atom": 41, "magnetic_order": "none"}, "notes_on_the_results": {"notes": ["VASP then ran HSE06 on two of the defect's structures and on the perfect cell, with the atoms held. Those are the states that were stable in r²SCAN or might become so, and the hybrid hasn't tested any other charge. The valence-band top is the perfect cell's highest level, moved by r²SCAN's step from its k-point to the true top, and the gap of 1.0 eV is HSE06's by our DFT code. These values leave out spin–orbit coupling, which narrows the ground state's gap by 0.05 eV.", "The defect is neutral at every Fermi level, with no level found in the gap. No positive state was found to be stable in the gap. No negative state was found to be stable in the gap (though the crossing (0/−1) lies only 0.49 eV inside the conduction band).", "Counting from the valence-band top, the study from r²SCAN's energies, in the same gap, has no level in the gap.", "At a charge of 0, it has 1 Ge at 2.31 Å, 2 Cu at 2.35 Å and 1 Cd at 2.63 Å, where Te had 2 Cu at 2.60 Å, 1 Ge at 2.61 Å and 1 Cd at 2.82 Å."], "on_the_method": {"known_error": "This sort of defect wasn't checked systematically, but donors' levels deeper than 0.1 eV were 0.3 eV from measured ones on average, and anion vacancies' 0.5 eV."}}, "run_times": {"this_property": ["Our DFT code, r²SCAN single point (8 atoms, 48 k-points): 9 s on 4 vCPUs (AMD EPYC).", "Our DFT code, HSE06 single point with band energies (8 atoms, 75 k-points, bands at 1 k-point): 76 s on 16 vCPUs (AMD EPYC).", "Our DFT code, r²SCAN single point with band energies (8 atoms, 5×5×5 k-mesh, bands at 4 k-points): 16 s on 4 vCPUs (AMD EPYC).", "Our DFT code, r²SCAN DFPT permittivity and Born charges with their ground state (8 atoms, 48 k-points): 2.9 min on 16 vCPUs (AMD EPYC).", "Our DFT code, r²SCAN DFPT Γ-point phonons with their ground state (8 atoms, 48 k-points): 14 min on 16 vCPUs (AMD EPYC).", "pydefect, finite-size charge corrections, 26 runs: 2 to 3 s each on 4 vCPUs (AMD EPYC), summing to 64 s.", "Its runs, timed or not, include those on the perfect crystal, and the semilocal search for the defect's structures."]}}